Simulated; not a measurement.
{"formula": "BaMn2As2", "space_group": "I4/mmm", "property": "the band gap in the modified Becke–Johnson potential, a semilocal stand-in for a hybrid", "method": {"name": "the mBJ potential, starting from the crystal as relaxed in r²SCAN", "program": "VASP 6.6.1", "run_in": "mBJ", "in_general": "Tran and Blaha's potential (2009) is made for gaps. It is self-consistent on the ground state's structure and magnetic order, without spin–orbit coupling. In our tests against measured gaps, it erred by 0.2 eV without bias for 29 common s–p semiconductors, where r²SCAN was 0.55 too low. mBJ averaged 0.7 too low for wide-gap insulators, 0.4 for empty d shells and 1.3 for copper(I). Open d shells can be far off. VASP gives the potential and its levels, and our own scripts find the band edges.", "caveats": ["The authors of mBJ fitted its two parameters to the measured band gaps of 23 solids, and this crystal may have been among them."]}, "structure": {"cell": {"a": 4.162, "c": 13.491}, "sites": [["Ba", "2a", 0, 0, 0], ["Mn", "4d", 0, 0.5, 0.25], ["As", "4e", 0, 0, 0.3593]], "relaxed_in": "r²SCAN", "starting_structure": "a calculated one from the Materials Project"}, "values": {"band_gap_in_mBJ_in_eV": 0.63, "excess_of_the_least_direct_gap_over_the_band_gap_in_mBJ_in_eV": 0.14}, "notes_on_the_results": {"notes": ["Band gap in mBJ, by VASP, on the structure and in the magnetic order that r²SCAN gave: 0.63 eV, indirect, from a point near k = (0.05, 0.04, 0) to the zone-boundary point k = (0.5, 0.5, 0). The least direct gap is 0.77 eV, at a point near k = (0, 0, 0.72). Here k is in the reciprocal axes of the conventional cell.", "The potential's strength c, which follows from the cell's mean of |∇ρ|/ρ, is 1.20. Becke and Johnson's own potential has c = 1.", "Band gap in r²SCAN itself, by our DFT code in the ground state: 0.59 eV, indirect, from Γ to a point near k = (0, 0, 0.65).", "Moments within atomic spheres in mBJ: Mn 3.80 μB (r²SCAN has 3.94)."]}, "run_times": {"this_calculation": ["VASP, mBJ ground state and band-edge search, including its r²SCAN start (5 atoms, 147 k-points, spin-polarised): 3.6 min on 16 vCPUs (AMD EPYC)."]}}